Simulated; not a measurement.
{"formula": "Fe2IrPt", "space_group": "Cmmm", "property": "altermagnetism and spin splitting", "method": {"name": "r²SCAN", "program": "dft", "known_error": "Its classing of a given order agreed with a second analysis for all 137 antiferromagnets in our tests, so it is as sure as the calculated order and structure."}, "notes": ["The values leave out spin–orbit coupling.", "The remaining notes are on the crystal's structure and ground state.", "r²SCAN puts the magnetic metals Cr, Fe and Co too low in energy beside many of their compounds, so one that has been made can seem unstable, most of all where that element is among its competing phases.", "r²SCAN can give a metal moments that are too large, or that the real one lacks, and can choose the wrong order."], "structure": {"cell": {"a": 5.576, "b": 7.002, "c": 2.789}, "sites": [["Fe", "4e", 0.25, 0.25, 0], ["Ir", "2c", 0.5, 0, 0.5], ["Pt", "2d", 0, 0, 0.5]], "relaxed_in": "r²SCAN", "starting_structure": "a calculated one from the Alexandria database"}, "values": {"is_altermagnet": false, "largest_spin_moment_within_a_sphere_μB": 3.3, "best_other_order_less_best_altermagnet_meV_per_magnetic_atom": -264}, "measured": ["Measured on FePt0.5Ir0.5 (alloy): ordered moment 3 μB (powder, for Fe, neutron diffraction)."], "ground_state": {"method": "r²SCAN", "program": "dft", "energy_above_hull_meV_per_atom": 13, "magnetic_order": "antiferromagnetic"}, "notes_on_the_results": {"notes": ["In the calculated order, spins are opposed in all of the Fe–Fe pairs at 2.79 Å and in all at 3.50 Å. The real crystal's pattern can be another.", "It isn't an altermagnet, since a translation takes one spin's atoms to the other's, which makes the two spins' bands the same at every k-point. Of the orders that were searched, the best altermagnet lies 264 meV per Fe higher. That compares the best order of each sort on the structure and k-points of the search's rougher runs, and so leaves out what each gains by relaxing."]}}